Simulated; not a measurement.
{"formula": "CuCoAs2O7", "space_group": "P1", "property": "electric field gradients and quadrupole couplings", "method": {"name": "r²SCAN+U (U = 2.3 eV on Co)", "program": "dft", "known_error": "In our tests on 74 crystals, none a known magnet or with a U, 83 quadrupole couplings lay typically 10% from the measured ones, but small ones can be far off, and in four salts with nearly degenerate d orbitals Fe's Mössbauer splittings were mostly 1.6 to 3 times too large."}, "notes": ["The gradients are for atoms at rest. Vzz is the tensor's principal value of largest size. A coupling is the size of eQVzz/h, for the isotope's tabulated quadrupole moment Q (Stone, IAEA, INDC(NDS)-0833, 2021). A site's number counts its element's sites in the structure's order.", "The gradients are those of the magnetic state, whose order, uneven filling of the orbitals or slight distortion can give a site a gradient or an asymmetry that the structure's symmetry forbids. Where it makes a site's atoms differ, the largest is given. An NQR line leaves out the hyperfine field of that order, which would split it.", "The remaining notes are on the crystal's structure and ground state.", "r²SCAN binds monovalent Cu in oxides too weakly against divalent Cu and the metal, by about 0.1 eV for each Cu atom in our test against measurement. So it makes Cu₂O unstable against CuO and Cu, though the real one is stable.", "r²SCAN+U can choose the wrong magnetic order, or give one to a crystal that really has none."], "caution": "Some of these results are doubtful; see the notes after them.", "structure": {"cell": {"a": 4.807, "b": 5.418, "c": 5.405, "alpha": 103.19, "beta": 98.29, "gamma": 100.97}, "sites": [["Cu", "1a", 0, 0, 0], ["Co", "1a", 0.0714, 0.59, 0.3518], ["As", "1a", 0.4813, 0.4736, 0.8858], ["As", "1a", 0.6785, 0.0249, 0.4668], ["O", "1a", 0.259, 0.3424, 0.0609], ["O", "1a", 0.3346, 0.6129, 0.6798], ["O", "1a", 0.3526, 0.8834, 0.2835], ["O", "1a", 0.6282, 0.2144, 0.7563], ["O", "1a", 0.7917, 0.6816, 0.0722], ["O", "1a", 0.8652, 0.2112, 0.308], ["O", "1a", 0.8962, 0.861, 0.6084]], "relaxed_in": "r²SCAN+U (U = 2.3 eV on Co)", "starting_structure": "a calculated one from the Open Quantum Materials Database"}, "values": {"sites": {"Cu": {"Vzz_1e21_V_per_m2": -16.7, "asymmetry": 0.88, "Vzz_axis": "at 87° to its shortest bond (to O)", "isotope": "63Cu", "quadrupole_coupling_size_MHz": 88.8, "highest_NQR_line_MHz": 49.8}, "Co": {"Vzz_1e21_V_per_m2": 9.66, "asymmetry": 0.24, "isotope": "59Co", "quadrupole_coupling_size_MHz": 98.1, "highest_NQR_line_MHz": 20.9}, "As1": {"Vzz_1e21_V_per_m2": 12.6, "asymmetry": 0.51, "isotope": "75As", "quadrupole_coupling_size_MHz": 94.7, "highest_NQR_line_MHz": 49.4}, "As2": {"Vzz_1e21_V_per_m2": 14.4, "asymmetry": 0.48, "isotope": "75As", "quadrupole_coupling_size_MHz": 108, "highest_NQR_line_MHz": 56.0}, "O1": {"Vzz_1e21_V_per_m2": 13.9, "asymmetry": 0.6, "isotope": "17O", "quadrupole_coupling_size_MHz": 8.61, "highest_NQR_line_MHz": 2.43}, "O2": {"Vzz_1e21_V_per_m2": 14.8, "asymmetry": 0.18, "isotope": "17O", "quadrupole_coupling_size_MHz": 9.18, "highest_NQR_line_MHz": 2.74}, "O3": {"Vzz_1e21_V_per_m2": 14.6, "asymmetry": 0.29, "isotope": "17O", "quadrupole_coupling_size_MHz": 9.05, "highest_NQR_line_MHz": 2.67}, "O4": {"Vzz_1e21_V_per_m2": 15.6, "asymmetry": 0.45, "isotope": "17O", "quadrupole_coupling_size_MHz": 9.63, "highest_NQR_line_MHz": 2.79}, "O5": {"Vzz_1e21_V_per_m2": 12.6, "asymmetry": 0.7, "isotope": "17O", "quadrupole_coupling_size_MHz": 7.8, "highest_NQR_line_MHz": 2.17}, "O6": {"Vzz_1e21_V_per_m2": 12.9, "asymmetry": 0.8, "isotope": "17O", "quadrupole_coupling_size_MHz": 7.98, "highest_NQR_line_MHz": 2.18}, "O7": {"Vzz_1e21_V_per_m2": 13.7, "asymmetry": 0.74, "isotope": "17O", "quadrupole_coupling_size_MHz": 8.47, "highest_NQR_line_MHz": 2.34}}}, "ground_state": {"method": "r²SCAN+U", "program": "dft", "energy_above_hull_meV_per_atom": 34, "magnetic_order": "antiferromagnetic"}, "notes_on_the_results": {"notes": ["By Löwdin's projections, Cu's d orbitals hold 9.26 electrons, and dxy + dx²−y² − (dxz + dyz)/2 − dz² is −0.61, with z along the axis of Vzz. These counts move charge from anions to cations, so they compare only between sites with like neighbours, and to about 0.03 electron. A positive imbalance makes Vzz more positive, but uneven p orbitals, which aren't counted, often outweigh it.", "Where the asymmetry is near 1, Vzz's sign and axis say little.", "The remaining notes are on the crystal's structure and ground state.", "The crystal's relaxation moved far from the starting structure.", "The electrons with a U may settle in several states, and this is the lowest that a search found in this cell.", "The crystal has moments on Cu, which has no U, and in our tests on such compounds the gap in r²SCAN+U was typically a third of HSE06's."]}, "run_times": {"this_property": ["r²SCAN+U single point with electric field gradients (22 atoms, 168 k-points, spin-polarised): 67 s on 16 vCPUs (AMD EPYC).", "r²SCAN+U single point (22 atoms, 168 k-points, spin-polarised): 81 s on 16 vCPUs (AMD EPYC).", "Together these used 39 vCPU-minutes."]}}